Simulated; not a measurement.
{"formula": "SrS2", "space_group": "I4/mcm", "property": "surface energy and band edges", "of": {"face": "(1 0 1)", "termination": "half a plane of Sr, with S at 0.61 Å beneath it as cut"}, "method": {"name": "r²SCAN on a slab, with HSE06 for the band edges that are marked so", "program": "our DFT code", "known_error": "In our tests on ten faces, ionisation energies were on average 0.4 eV off in HSE06 and 0.8 in r²SCAN, and up to 1.1 and 1.7 too low (MgO), and seven faces' affinities 0.3 and 0.4 eV off on average, and up to 0.9 and 1.2; the surface energy is untested."}, "notes": ["The cut leaves half of one plane on each side, and a face that ends in a whole plane can have very different values.", "The cut breaks 19.9 Sr–S (3.10 Å) bonds per nm², for the two new faces together.", "The slab is bare and stoichiometric. A learned potential (PET-OMat) chose its cut and starting positions, from which r²SCAN relaxed it, with its middle held. A reconstruction may have been missed.", "The remaining notes are on the crystal's structure and ground state.", "The measured crystal that matches it was made under high pressure, and may be only metastable at normal pressure.", "The gap in r²SCAN is typically 20 to 30% too narrow, by our tests."], "caution": "The crystal's structure or ground state is in some doubt; see the notes after the results.", "structure": {"cell": {"a": 6.128, "c": 7.683}, "sites": [["Sr", "4a", 0, 0, 0.25], ["S", "8h", 0.1218, 0.6218, 0]], "relaxed_in": "r²SCAN", "starting_structure": "a measured one from the Crystallography Open Database", "slab": {"atoms": 60, "thickness_A": 24.0, "surface_cell": {"a": 6.13, "b": 9.83, "gamma": 90.0}}}, "values": {"surface_energy_J_per_m2": 0.75, "ionisation_energy_eV": 3.61, "electron_affinity_eV": 1.93, "ionisation_energy_hse06_eV": 3.97, "electron_affinity_hse06_eV": 1.63, "gap_at_face_eV": 1.67, "tensile_surface_stress_averaged_over_directions_N_per_m": 0.6, "outer_atoms_move_out_from_slab_middle_A": {"Sr": -0.29}}, "ground_state": {"method": "r²SCAN", "program": "our DFT code", "energy_above_hull_meV_per_atom": 22, "magnetic_order": "none"}, "notes_on_the_results": {"notes": ["The remaining notes are on the crystal's structure and ground state.", "Only estimates put some other structures of this formula higher, so one may still be lower. They rest partly on a stored DFT result in ABINIT's r²SCAN, shifted by a fit to the scale of our DFT code's r²SCAN, and partly on a structure that a learned potential relaxed, and DFT didn't."]}, "run_times": {"this_property": ["The learned potential PET-OMat, first guess at the structure, which DFT may not use (6 atoms): 8 s on 4 vCPUs (Intel Xeon).", "The learned potential PET-OMat, screening and relaxations of candidate slabs, 3 runs (at most 128 atoms): from 29 s (1 face) to 5.2 min (13 faces) on 16 vCPUs, summing to 6.2 min.", "Our DFT code, r²SCAN relaxation in a fixed cell, 10 runs (cell with vacuum): from 11 s (30 atoms, 9 k-points, 4 steps) to 48 s (60 atoms, 6 k-points, 4 steps) on 16 vCPUs (AMD EPYC), summing to 3.8 min.", "Our DFT code, r²SCAN single point, 10 runs (cell with vacuum): from 10 s (30 atoms, 12 k-points) to 39 s (60 atoms, 12 k-points) on 16 vCPUs (AMD EPYC), summing to 3.2 min.", "Our DFT code, r²SCAN single point, 8 runs: from 5 s (6 atoms, 96 k-points) to 33 s (36 atoms, 4 k-points, cell with vacuum) on 4 vCPUs (AMD EPYC), summing to 2.4 min.", "Our DFT code, r²SCAN single point with band energies, 5 runs (12 k-points, cell with vacuum): from 40 s (42 atoms, bands at 20 k-points) to 1.8 min (60 atoms, bands at 14 k-points) on 16 vCPUs (AMD EPYC), summing to 4.8 min.", "Our DFT code, r²SCAN single point with band energies (6 atoms, 75 k-points, bands at 1 k-point): 6 s on 4 vCPUs (AMD EPYC).", "Our DFT code, HSE06 single point with band energies (6 atoms, 75 k-points, bands at 4 k-points): 12 s on 16 vCPUs (AMD EPYC).", "Our DFT code, HSE06 single point, 5 runs (cell with vacuum): from 2.3 min (30 atoms, 4 k-points) to 13 min (30 atoms, 6 k-points) on 16 vCPUs (AMD EPYC), summing to 33 min.", "Together these used 14 vCPU-hours.", "These runs were for 5 cuts of its faces together."]}}